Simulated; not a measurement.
{"formula": "ThCu6", "space_group": "Pnma", "property": "plasma frequency and Fermi velocity", "method": {"name": "r²SCAN", "program": "The DFT code and BoltzTraP2 26.3.1", "known_error": "In our tests on 28 metals, its plasma frequencies missed the measured ones by 13% in the median and were mostly too high, most of all in the magnets Fe and FeSn, at 1.7 and 2.6 times the measured."}, "notes": ["BoltzTraP2 interpolated the bands from 4224 irreducible k-points. The sums over the Fermi surface are at 300 K, without spin–orbit coupling. The plasma frequency is Drude's, unscreened. All electrons are taken to have one mean free path λ, which isn't calculated. Correlations that make electrons heavier are left out."], "caution": "The crystal's structure or ground state is in some doubt; see the notes after the results.", "values": {"plasma_frequency_eV": 3.38, "rms_fermi_velocity_1e5_m_per_s": 3.83, "resistivity_times_mean_free_path_1e-16_ohm_m2": 17.8, "lowest_plasma_frequency_eV": 3.2, "highest_plasma_frequency_eV": 3.64, "resistivity_times_mean_free_path_along_best_axis_1e-16_ohm_m2": 15.9, "resistivity_times_mean_free_path_along_worst_axis_1e-16_ohm_m2": 19.3}, "structure": {"cell": {"a": 8.041, "b": 5.05, "c": 10.047}, "sites": [["Th", "4c", 0.2389, 0.25, 0.0645], ["Cu", "4c", 0.0989, 0.25, 0.515], ["Cu", "4c", 0.1824, 0.25, 0.7554], ["Cu", "4c", 0.3531, 0.25, 0.3581], ["Cu", "4c", 0.4375, 0.25, 0.599], ["Cu", "8d", 0.064, 0.0047, 0.3092]], "relaxed_in": "r²SCAN", "starting_structure": "a calculated one from the Materials Project"}, "ground_state": {"method": "r²SCAN", "program": "dft", "energy_above_hull_meV_per_atom": 0, "magnetic_order": "none"}, "notes_on_the_results": {"notes": ["The plasma frequency is 3.64 eV along c, 3.29 along b and 3.20 along a, with a root mean square of 3.38. On their own k-mesh, these sums have 0.43 states per eV and atom at the Fermi level.", "The resistivity times λ is 15.9 × 10⁻¹⁶ Ω m² along c, 18.5 along b and 19.3 along a, with a harmonic mean of 17.8.", "The remaining notes are on the crystal's structure and ground state.", "Learned potentials relaxed some other structures of this formula and put them higher, and DFT didn't calculate them, so one may still be lower."]}, "run_times": {"this_property": ["r²SCAN single point with band energies, 34 runs (28 atoms, 108 k-points): from 43 s (bands at 45 k-points) to 3.5 min (bands at 310 k-points) on 16 vCPUs, summing to 67 min.", "BoltzTraP2, band interpolation and Boltzmann transport, 5 runs (28 atoms): from 3 s (12 bands, 45 irreducible k-points) to 14 s (12 bands, 1,547 irreducible k-points) on 4 vCPUs (AMD EPYC), summing to 30 s.", "BoltzTraP2, band interpolation and Boltzmann transport (28 atoms, 12 bands, 4,224 irreducible k-points): 79 s on 32 vCPUs (AMD EPYC).", "Together these used 19 vCPU-hours."]}}